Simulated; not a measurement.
{"formula": "NdN", "space_group": "Fm-3m", "property": "the gap and the moments in a hybrid functional", "method": {"name": "a hybrid functional, starting from the crystal as relaxed in r²SCAN", "program": "dft", "settings": {"hybrid": "r2SCANh"}, "run_in": "r²SCANh", "as_run": ["The DFT code calculated the crystal as relaxed in r²SCAN, with no atom moved, in r²SCANh, which has 10% exact exchange at every range, with the rest of exchange and correlation from r²SCAN."], "in_general": "Bands and any moments are made self-consistent in the hybrid from the ground state's magnetic order, with atoms held and without spin–orbit coupling. The less a crystal screens, the more exact exchange it needs. In our tests against 125 nonmagnetic solids' measured gaps, HSE06 was mostly nearer where PBE0 gave under 5 eV, which averaged 0.5 too wide. PBE0 was nearer above. Beyond 6.5 eV both fell short. The DFT code gives the levels and the moments, and our own scripts find the band edges among them.", "caveats": ["The 4f electrons of Nd are held in the core, so these bands lack their levels, some of which may really lie inside a gap.", "Our PAW files hold the 4f electrons of Nd in the core, as those of a trivalent ion, so its 4f moments and levels are left out unless a method treats that shell by name."]}, "notes": ["The DFT code calculated the crystal as relaxed in r²SCAN, with no atom moved, in r²SCANh, which has 10% exact exchange at every range, with the rest of exchange and correlation from r²SCAN.", "The 4f electrons of Nd are held in the core, so these bands lack their levels, some of which may really lie inside a gap."], "structure": {"cell": {"a": 5.156}, "sites": [["Nd", "4a", 0, 0, 0], ["N", "4b", 0.5, 0.5, 0.5]], "relaxed_in": "r²SCAN", "starting_structure": "a measured one from the Crystallography Open Database"}, "values": {"band_gap_by_r²SCANh_in_eV": 0.62}, "notes_on_the_results": {"notes": ["Band gap (r²SCANh): 0.62 eV, indirect, from Γ to X. The least direct gap is 0.73 eV, at X. r²SCAN's own gap is 0.12 eV, and its least direct gap is 0.22 eV."]}, "run_times": {"this_calculation": ["r²SCANh single point (2 atoms, 432 k-points): 6 s on 16 vCPUs (Intel Xeon).", "r²SCANh single point with band energies, 2 runs (2 atoms, 432 k-points): 9 s (bands at 1 k-point) and 1.9 min (bands at 4 k-points) on 16 vCPUs (AMD EPYC).", "Together these used 35 vCPU-minutes."]}}